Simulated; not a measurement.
{"formula": "Ra2MgB6O12", "space_group": "R-3", "property": "refractive index and optical absorption", "method": {"name": "r²SCAN by independent particles, moved to HSE06's gap, without excitons, local fields, phonons or spin–orbit coupling", "program": "dft", "known_error": "In our tests on 54 crystals with direct gaps over 1.2 eV, it missed the refractive index measured below the gap by 3% on average, while Abbe numbers were about a quarter too high, and absorption near the edge was often only half the measured."}, "notes": ["The onsets share the error of HSE06's gap. In our tests on 19 crystals other than halides to which it gave over 6 eV, HSE06 missed the measured gap, mostly an edge of absorption, by 0.65 eV on average, and was usually too narrow.", "The remaining notes are on the crystal's structure and ground state.", "Nearly all the compounds of Ra from which the hull is built are copies of like elements' compounds, so a missing competing phase is likelier than usual.", "The gap in r²SCAN is typically 20 to 30% too narrow, by our tests."], "values": {"refractive_index_at_long_wavelengths": 1.67, "electronic_permittivity": 2.8, "refractive_index_at_589_nm": 1.69, "refractive_index_at_589_nm_by_polarisation": {"across c": 1.72, "along c": 1.63}, "birefringence_at_long_wavelengths": 0.078, "birefringence_at_589_nm": 0.081, "abbe_number": 72, "onset_of_direct_absorption_at_1_per_μm_eV": 7.35, "onset_above_band_gap_eV": 0.53, "onset_of_direct_absorption_at_10_per_μm_eV": 8.25, "direct_absorption_at_589_nm_per_μm": 0, "efficiency_of_an_ideal_solar_cell_0.5_μm_thick_by_direct_absorption_percent": 0.0}, "structure": {"cell": {"a": 7.181, "c": 16.823}, "sites": [["Ra", "6c", 0, 0, 0.2135], ["Mg", "3a", 0, 0, 0], ["B", "18f", 0.0596, 0.2229, 0.5891], ["O", "18f", 0.015, 0.7741, 0.078], ["O", "18f", 0.0562, 0.2131, 0.4108]], "relaxed_in": "r²SCAN", "starting_structure": "a guess, made by putting other elements into another crystal's structure, with its cell estimated from like compounds, by learned potentials and a fit to DFT's volumes"}, "ground_state": {"method": "r²SCAN", "program": "dft", "energy_above_hull_meV_per_atom": 0, "magnetic_order": "none"}, "notes_on_the_results": {"notes": ["Every transition is moved up by 1.08 eV, which makes the least direct gap 7.10 eV, as in HSE06. The band gap in HSE06 is 6.82 eV, and without phonons nothing is absorbed between the two.", "The transition across r²SCAN's least direct gap, at Γ, is forbidden or nearly so: its Kane energy 2|p|²/m is under 0.01 eV. The first transition at that point whose mean Kane energy is 1 eV or more lies 0.22 eV higher.", "Some polarisation reaches 1 per μm at 7.33 eV, and at 7.55 eV all of them do, a spread of 0.22 eV. By axis, it is first reached at 7.33 eV across c and 7.55 eV along c.", "Up to 14 eV, the mean ε₂, smoothed by 0.1 eV, has peaks of 3.5 at 9.9 eV and 3.1 at 11.5 eV."]}, "run_times": {"this_property": ["HSE06 single point with band energies (21 atoms, 3×3×3 k-mesh, bands at 4 k-points): 42 s on 16 vCPUs (Intel Xeon).", "r²SCAN single point with independent-particle optics, 2 runs (21 atoms, 4×4×4 k-mesh): 27 s (1 k-point for the optics, 51 empty bands) and 8.8 min (71 empty bands, k·p interpolation between the k-points) on 4 vCPUs (Intel Xeon).", "Together these used 48 vCPU-minutes."]}}